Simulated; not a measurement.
{"material": "R-3m Y₂C(10-14) on P-6m2 WC(10-10)", "family": "joints between two conductors", "design": {"substrate": "WC", "film": "Y2C", "fit": 1}, "method": "One abrupt interface between two stoichiometric slabs in vacuum, at 0 K, with the film strained to the substrate. Indices are on the axes of each space group's standard setting. Each crystal was relaxed beforehand in r²SCAN+rVV10 in VASP. The learned potential PET-MAD ranked its faces and endings, and with D3 chose the arrangement, and but for magnetic metals and some other magnets set the film's thinning and inner displacements and each slab's far face, which DFT holds as they are. r²SCAN+rVV10 in our DFT code (PAW, 480 eV, dipole correction) relaxed up to 6 Å on each side of the interface, and the same atoms of each slab alone, for up to three pairs of endings. The values are those of the pair with the highest work of separation less the cost of its two cuts, which is the potential's less what the bare slabs gain in DFT.", "check_against_measurements": {"summary": "The works were compared with published values for 30 pairs. The 6 pairs of solid elements, whose values rest on estimated surface energies, were 0.27 J/m² off (root mean square), but the 24 of a metal on a carbide, nitride or boride, mostly measured as liquid drops and then raised by 28% (the median by which the solid metals' calculated surface energies exceed their liquids' measured surface tensions), were 1.3 J/m² too high on average, and their differences hardly beat predicting none (1.15 against 1.26 J/m²). The work functions of 41 faces, nearly all of elements, were 0.31 eV off, and 0.11 eV too low on average. Works between other compounds, and the distance, are unchecked. About a fifth of the library was added after this comparison: most of its magnets, ordered alloys and semimetals, every crystal of over 24 atoms, and those with Pr, Nd or a noble gas.", "properties": {"work of separation": {"bar": "missed, with an error in a change of 1.18 J/m², against a bar of 0.45 and 1.44 for predicting no change", "least_change_taken_as_resolved": "1.45 J/m²"}, "contact potential": {"bar": "missed, with an error in a change of 0.41 eV, against a bar of 0.30 and 0.82 for predicting no change", "least_change_taken_as_resolved": "0.45 eV"}}}, "warnings": ["Nothing tests how far the two crystals would react in time, or whether this interface could be grown. Other faces, endings or oxygen contents can give very different values."], "substrate": {"formula": "WC", "space_group": "P-6m2", "lattice_lengths_A": [2.905, 2.905, 2.833], "face": "(10-10)", "cells_in_the_ending": 1, "outer_planes_before_relaxing": "C, W at 0.8 Å, C at 2.5 Å", "on_the_relaxed_bare_face": "each element's outermost atom lies at a depth of 0.0 Å for C and 0.6 Å for W", "bare_work_function_eV": 5.45}, "film": {"formula": "Y2C", "space_group": "R-3m", "lattice_lengths_A": [3.61, 3.61, 18.305], "face": "(10-14)", "cells_in_the_ending": 1, "outer_planes_before_relaxing": "Y₂C, Y₂C at 2.7 Å", "on_the_relaxed_bare_face": "each element's outermost atom lies at a depth of 0.0 Å for Y and 0.2 Å for C", "note": "The lattice lengths are the unstrained crystal's, and the bare levels the strained film's.", "bare_work_function_eV": 2.86}, "fit": "4 cells of Y₂C(10-14) on 13 of WC(10-10), with [04-4-1] along [2-429], in 107.0 Å² and 190 atoms; the film is strained by +0.6% and −0.4% in the plane and +0.0% along its normal", "values": {"work_of_separation_J_per_m2": 2.91, "shortest_distance_across_A": 1.45, "contact_potential_eV": -2.59}, "standard_errors": {}, "definitions": {"work_of_separation_J_per_m2": "The energy to part the interface into two relaxed slabs, with the film still strained.", "shortest_distance_across_A": "The shortest distance between an atom of the substrate and one of the film.", "contact_potential_eV": "The film's work function less the substrate's, on the bare faces that join."}, "search": ["the learned potential PET-MAD, with D3's dispersion, relaxed 32 placings, and has a work of separation of 3.03 J/m² for this one", "WC ends, before relaxing and in one cell of its face, in C, W at 0.8 Å, C at 2.5 Å", "Y₂C ends, before relaxing and in one cell of its face, in Y₂C, Y₂C at 2.7 Å"], "other_endings": [], "bonding": "shortest distance across 1.45 Å (C–C, the film's atom first); contacts within 1.17 times their covalent radii and 0.7 Å of both atoms' shortest: C–C 1.9 per nm² at 1.45 Å, Y–C 13.1 per nm² at 2.31–2.86 Å, Y–W 2.8 per nm² at 2.82–3.10 Å", "structure": {"cell_A": [[-8.499, -5.81, 0.0], [5.666, -8.715, 0.0], [0.0, 0.0, 38.4]], "symbols": "W C W C W C W C W C W C W C W C W C W C W C W C W C W C W C W C W C W C W C W C W C W C W C W C W C W C W C W C W C W C W C W C W C W C W C W C W C W C W C W C W C W C W C W C W C W C W C W C W C W C W C W C W C W C W C W C W C W C W C W C W C W C W C W C W C Y C Y Y C Y Y C Y Y C Y Y C Y Y C Y Y C Y Y C Y Y C Y Y C Y Y C Y Y C Y Y C Y Y C Y Y C Y Y C Y Y C Y Y C Y Y C Y Y C Y", "substrate_atoms": 130, "positions_from_the_learned_potential_A": [[-5.67, -8.72, 7.56], [-4.25, -7.26, 8.29], [-5.67, -7.26, 9.99], [-4.25, -8.71, 10.85], [-5.67, -8.71, 12.52], [-4.25, -7.26, 13.36], [-5.67, -7.26, 15.05], [-4.26, -8.72, 15.87], [-5.68, -8.74, 17.59], [-4.25, -7.28, 18.21], [-5.67, -5.81, 7.56], [-4.25, -4.36, 8.29], [-5.67, -4.36, 9.99], [-4.25, -5.81, 10.85], [-5.67, -5.81, 12.52], [-4.25, -4.36, 13.36], [-5.66, -4.35, 15.05], [-4.25, -5.81, 15.88], [-5.66, -5.8, 17.61], [-4.25, -4.33, 18.23], [-2.84, -11.62, 7.56], [-1.42, -10.17, 8.29], [-2.83, -10.17, 9.99], [-1.42, -11.62, 10.85], [-2.83, -11.62, 12.52], [-1.42, -10.17, 13.36], [-2.83, -10.17, 15.05], [-1.41, -11.61, 15.88], [-2.83, -11.58, 17.6], [-1.41, -10.16, 18.38], [-2.84, -8.72, 7.56], [-1.42, -7.26, 8.29], [-2.83, -7.26, 9.99], [-1.42, -8.71, 10.85], [-2.83, -8.71, 12.52], [-1.42, -7.26, 13.36], [-2.83, -7.27, 15.04], [-1.42, -8.72, 15.87], [-2.84, -8.72, 17.56], [-1.38, -7.29, 18.21], [-2.84, -5.81, 7.56], [-1.42, -4.36, 8.29], [-2.83, -4.36, 9.99], [-1.42, -5.81, 10.85], [-2.83, -5.81, 12.52], [-1.42, -4.36, 13.36], [-2.83, -4.36, 15.05], [-1.42, -5.81, 15.88], [-2.83, -5.82, 17.61], [-1.42, -4.36, 18.32], [-2.84, -2.91, 7.56], [-1.42, -1.45, 8.29], [2.83, -10.17, 9.99], [-1.42, -2.9, 10.85], [-2.83, -2.9, 12.52], [-1.42, -1.45, 13.36], [2.84, -10.16, 15.04], [-1.41, -2.9, 15.9], [-2.82, -2.89, 17.61], [-1.39, -1.41, 18.38], [-0.0, -11.62, 7.56], [1.41, -10.17, 8.29], [-0.0, -10.17, 9.99], [1.41, -11.62, 10.85], [0.0, -11.62, 12.52], [1.42, -10.17, 13.36], [0.01, -10.16, 15.04], [1.43, -11.61, 15.88], [0.02, -11.62, 17.58], [1.45, -10.16, 18.32], [-0.0, -8.72, 7.56], [1.41, -7.26, 8.29], [-0.0, -7.26, 9.99], [1.41, -8.71, 10.85], [-0.0, -8.71, 12.52], [1.42, -7.26, 13.36], [0.0, -7.26, 15.04], [1.42, -8.71, 15.88], [0.02, -8.75, 17.56], [1.4, -7.22, 18.77], [-0.0, -5.81, 7.56], [1.41, -4.36, 8.29], [-0.0, -4.36, 9.99], [1.41, -5.81, 10.85], [0.0, -5.81, 12.52], [1.42, -4.36, 13.36], [-0.0, -4.36, 15.05], [1.41, -5.82, 15.89], [-0.02, -5.83, 17.56], [1.41, -4.4, 18.37], [-0.0, -2.91, 7.56], [-7.09, -7.26, 8.29], [-0.0, -1.45, 9.99], [1.41, -2.9, 10.85], [-0.0, -2.9, 12.52], [-7.08, -7.26, 13.36], [0.0, -1.45, 15.05], [1.41, -2.91, 15.89], [-0.0, -2.92, 17.62], [-7.08, -7.27, 18.27], [5.66, -8.72, 7.56], [-1.42, -13.07, 8.29], [-2.83, -13.07, 9.99], [-7.09, -5.81, 10.85], [-2.83, -14.52, 12.52], [-1.42, -13.07, 13.36], [-2.83, -13.06, 15.04], [-7.08, -5.81, 15.87], [-2.81, -14.51, 17.54], [-1.46, -13.06, 18.21], [2.83, -8.72, 7.56], [4.25, -7.26, 8.29], [2.83, -7.26, 9.99], [4.24, -8.71, 10.85], [2.83, -8.71, 12.52], [4.25, -7.26, 13.36], [2.84, -7.26, 15.05], [4.26, -8.7, 15.88], [2.85, -8.7, 17.54], [4.27, -7.31, 18.77], [2.83, -5.81, 7.56], [-4.25, -10.17, 8.29], [2.83, -4.36, 9.99], [-4.25, -11.62, 10.85], [2.83, -5.81, 12.52], [-4.25, -10.17, 13.36], [2.83, -4.36, 15.05], [-4.25, -11.62, 15.9], [2.82, -5.81, 17.57], [-4.26, -10.15, 18.34], [-0.39, -5.35, 30.84], [-6.01, -5.78, 30.6], [0.38, -1.29, 30.63], [4.6, -8.1, 28.21], [0.36, -1.41, 28.19], [1.8, -3.45, 28.11], [0.37, -1.47, 25.71], [1.8, -3.49, 25.62], [-0.3, -4.79, 25.52], [-1.73, -2.78, 23.15], [-0.27, -4.81, 23.06], [1.16, -6.85, 22.7], [-0.42, -4.94, 20.46], [4.57, -7.45, 20.22], [0.51, -0.96, 20.35], [-3.93, -4.62, 30.84], [4.61, -7.96, 30.6], [2.51, -9.28, 30.63], [1.06, -7.38, 28.21], [2.49, -9.4, 28.19], [-1.74, -2.72, 28.11], [2.49, -9.45, 25.71], [-1.74, -2.77, 25.62], [-3.84, -4.06, 25.52], [0.39, -10.76, 23.16], [-3.84, -4.02, 23.15], [-2.38, -6.1, 23.12], [-3.86, -4.3, 20.58], [1.18, -7.06, 20.24], [2.59, -9.08, 20.28], [3.15, -6.07, 30.84], [-2.47, -6.51, 30.6], [-4.57, -7.83, 30.63], [-6.03, -5.92, 28.21], [-4.59, -7.95, 28.19], [-3.15, -9.99, 28.11], [-4.59, -8.0, 25.71], [-3.15, -10.03, 25.62], [3.24, -5.52, 25.52], [1.79, -3.54, 23.15], [3.22, -5.53, 22.99], [4.65, -7.52, 22.68], [3.2, -5.45, 20.39], [-5.94, -5.56, 20.86], [-4.51, -7.46, 20.47], [-1.81, -12.61, 30.84], [1.07, -7.23, 30.6], [-1.03, -8.56, 30.63], [-2.49, -6.65, 28.21], [-1.05, -8.68, 28.19], [0.39, -10.71, 28.11], [-1.05, -8.73, 25.71], [0.39, -10.75, 25.62], [-1.72, -12.05, 25.52], [-3.16, -10.07, 23.15], [-1.75, -12.05, 23.05], [-5.96, -5.36, 23.09], [-1.58, -12.2, 20.47], [-2.49, -6.28, 20.9], [-1.12, -8.23, 20.36]], "relaxed_positions_A": [[-5.67, -8.72, 7.56], [-4.25, -7.26, 8.29], [-5.67, -7.26, 9.99], [-4.25, -8.71, 10.85], [-5.67, -8.71, 12.52], [-4.25, -7.26, 13.36], [-5.67, -7.26, 15.04], [-4.25, -8.72, 15.86], [-5.68, -8.74, 17.55], [-4.24, -7.3, 18.18], [-5.67, -5.81, 7.56], [-4.25, -4.36, 8.29], [-5.67, -4.36, 9.99], [-4.25, -5.81, 10.85], [-5.67, -5.81, 12.52], [-4.25, -4.36, 13.36], [-5.66, -4.36, 15.04], [-4.25, -5.81, 15.89], [-5.67, -5.8, 17.59], [-4.25, -4.32, 18.2], [-2.84, -11.62, 7.56], [-1.42, -10.17, 8.29], [-2.83, -10.17, 9.99], [-1.42, -11.62, 10.85], [-2.83, -11.62, 12.52], [-1.42, -10.17, 13.36], [-2.83, -10.17, 15.04], [-1.42, -11.61, 15.89], [-2.84, -11.58, 17.57], [-1.41, -10.16, 18.41], [-2.84, -8.72, 7.56], [-1.42, -7.26, 8.29], [-2.83, -7.26, 9.99], [-1.42, -8.71, 10.85], [-2.83, -8.71, 12.52], [-1.42, -7.26, 13.36], [-2.84, -7.26, 15.04], [-1.42, -8.73, 15.87], [-2.83, -8.72, 17.54], [-1.33, -7.29, 18.21], [-2.84, -5.81, 7.56], [-1.42, -4.36, 8.29], [-2.83, -4.36, 9.99], [-1.42, -5.81, 10.85], [-2.83, -5.81, 12.52], [-1.42, -4.36, 13.36], [-2.83, -4.36, 15.04], [-1.42, -5.8, 15.88], [-2.82, -5.82, 17.58], [-1.42, -4.35, 18.28], [-2.84, -2.91, 7.56], [-1.42, -1.45, 8.29], [2.83, -10.17, 9.99], [-1.42, -2.9, 10.85], [-2.83, -2.9, 12.52], [-1.42, -1.45, 13.36], [2.84, -10.17, 15.03], [-1.42, -2.9, 15.88], [-2.82, -2.89, 17.56], [-1.4, -1.41, 18.36], [-0.0, -11.62, 7.56], [1.41, -10.17, 8.29], [-0.0, -10.17, 9.99], [1.41, -11.62, 10.85], [0.0, -11.62, 12.52], [1.42, -10.17, 13.36], [0.0, -10.17, 15.03], [1.42, -11.61, 15.87], [0.01, -11.62, 17.56], [1.44, -10.15, 18.3], [-0.0, -8.72, 7.56], [1.41, -7.26, 8.29], [-0.0, -7.26, 9.99], [1.41, -8.71, 10.85], [0.0, -8.71, 12.52], [1.42, -7.26, 13.36], [-0.0, -7.26, 15.04], [1.42, -8.71, 15.88], [0.01, -8.77, 17.53], [1.53, -7.2, 18.83], [-0.0, -5.81, 7.56], [1.41, -4.36, 8.29], [-0.0, -4.36, 9.99], [1.41, -5.81, 10.85], [0.0, -5.81, 12.52], [1.42, -4.36, 13.36], [-0.0, -4.36, 15.04], [1.41, -5.82, 15.89], [-0.01, -5.81, 17.54], [1.4, -4.39, 18.36], [-0.0, -2.91, 7.56], [-7.09, -7.26, 8.29], [-0.0, -1.45, 9.99], [1.41, -2.9, 10.85], [0.0, -2.9, 12.52], [-7.08, -7.26, 13.36], [-0.0, -1.45, 15.04], [1.41, -2.91, 15.88], [-0.01, -2.91, 17.56], [-7.08, -7.28, 18.24], [5.66, -8.72, 7.56], [-1.42, -13.07, 8.29], [-2.83, -13.07, 9.99], [-7.09, -5.81, 10.85], [-2.83, -14.52, 12.52], [-1.42, -13.07, 13.36], [-2.83, -13.07, 15.04], [-7.08, -5.81, 15.88], [-2.83, -14.51, 17.53], [-1.49, -13.06, 18.23], [2.83, -8.72, 7.56], [4.25, -7.26, 8.29], [2.83, -7.26, 9.99], [4.24, -8.71, 10.85], [2.83, -8.71, 12.52], [4.25, -7.26, 13.36], [2.83, -7.26, 15.05], [4.26, -8.71, 15.88], [2.84, -8.73, 17.52], [4.17, -7.31, 18.76], [2.83, -5.81, 7.56], [-4.25, -10.17, 8.29], [2.83, -4.36, 9.99], [-4.25, -11.62, 10.85], [2.83, -5.81, 12.52], [-4.25, -10.17, 13.36], [2.83, -4.36, 15.03], [-4.25, -11.62, 15.89], [2.82, -5.78, 17.54], [-4.27, -10.17, 18.31], [-0.41, -5.31, 30.86], [-6.03, -5.74, 30.62], [0.37, -1.26, 30.65], [4.58, -8.07, 28.23], [0.35, -1.38, 28.22], [1.79, -3.41, 28.14], [0.35, -1.43, 25.74], [1.79, -3.46, 25.64], [-0.32, -4.75, 25.54], [-1.76, -2.77, 23.19], [-0.29, -4.81, 23.06], [1.15, -6.84, 22.75], [-0.46, -4.89, 20.47], [4.58, -7.4, 20.15], [0.59, -0.98, 20.36], [-3.95, -4.59, 30.86], [4.59, -7.92, 30.62], [2.49, -9.25, 30.65], [1.04, -7.34, 28.23], [2.47, -9.37, 28.22], [-1.75, -2.69, 28.14], [2.47, -9.42, 25.74], [-1.76, -2.73, 25.64], [-3.86, -4.03, 25.54], [0.38, -10.75, 23.19], [-3.86, -4.01, 23.16], [-2.4, -6.1, 23.11], [-3.85, -4.29, 20.56], [1.17, -7.09, 20.23], [2.63, -9.15, 20.3], [3.13, -6.04, 30.86], [-2.49, -6.47, 30.62], [-4.59, -7.79, 30.65], [-6.04, -5.89, 28.23], [-4.61, -7.91, 28.22], [-3.17, -9.95, 28.14], [-4.61, -7.96, 25.74], [-3.17, -9.99, 25.64], [3.22, -5.48, 25.54], [1.76, -3.52, 23.18], [3.21, -5.52, 22.99], [4.64, -7.49, 22.69], [3.12, -5.42, 20.39], [-5.94, -5.54, 20.82], [-4.53, -7.41, 20.46], [-1.82, -12.57, 30.86], [1.05, -7.2, 30.62], [-1.05, -8.52, 30.65], [-2.5, -6.61, 28.23], [-1.07, -8.64, 28.22], [0.37, -10.68, 28.14], [-1.07, -8.69, 25.74], [0.37, -10.72, 25.64], [-1.73, -12.02, 25.54], [-3.19, -10.05, 23.18], [-1.78, -12.04, 23.04], [-5.98, -5.33, 23.08], [-1.58, -12.12, 20.48], [-2.48, -6.23, 20.85], [-1.13, -8.25, 20.37]], "largest_force_eV_per_A": 0.057}, "run_times": ["structure search with the learned potential PET-MAD and D3 (190 atoms): 183 s on 16 vCPUs (Intel Xeon).", "r²SCAN+rVV10 relaxation of a slab in our DFT code, 3 runs (60 to 190 atoms): 49 to 722 s each on 16 vCPUs (Intel Xeon).", "r²SCAN+rVV10 single point of a slab in our DFT code (190 atoms): 280 s on 60 vCPUs (Intel Xeon).", "r²SCAN+rVV10 single point of a slab in our DFT code, 2 runs (60 to 130 atoms): 43 to 226 s each on 16 vCPUs (Intel Xeon)."]}